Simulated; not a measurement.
{"material": "amorphous Ti₆₄Ni₃₆", "nominal_atomic_percent": {"Ni": 36.0, "Ti": 64.0}, "how_its_cells_were_made": "The learned potential PET-MAD-S 1.6 cooled 6 melts of about 100 atoms (starting temperature 1400 to 1700 K) at 11 to 14 K/ps, with its pressure corrected to DFT's, to 45% of their starting temperature, and then to 300 K in a few ps. VASP, in r²SCAN at one k-point, without spin, then relaxed each glass's atoms and volume at 0 K. So fast a quench leaves more disorder than a real glass has, and the composition may really crystallise or unmix.", "cell": "Number 6 of 6. One cell's values scatter about the glass's.", "atoms_in_the_cell": {"Ni": 36, "Ti": 64}, "structure": {"method": "A learned potential's quench, relaxed in r²SCAN by VASP.", "cubic_cell_side_angstrom": 11.341, "positions_angstrom": {"Ni": [[11.07, 5.44, 1.99], [0.45, 10.23, 9.05], [3.48, 4.89, 1.27], [2.37, 7.0, 7.73], [0.9, 10.19, 2.96], [7.1, 0.52, 6.97], [9.84, 6.22, 0.12], [6.78, 7.3, 3.02], [7.88, 4.57, 0.41], [4.69, 0.97, 0.14], [7.37, 3.98, 9.34], [6.84, 3.2, 6.68], [6.45, 6.67, 0.69], [7.9, 3.29, 2.92], [8.12, 0.29, 9.1], [10.24, 2.15, 3.67], [5.82, 8.42, 4.91], [3.37, 11.09, 6.05], [3.76, 3.39, 8.66], [2.04, 3.24, 5.1], [5.56, 10.84, 9.45], [0.91, 7.12, 0.31], [5.98, 8.78, 10.91], [4.36, 3.53, 6.08], [11.25, 2.36, 11.03], [2.63, 8.6, 1.94], [4.22, 6.19, 6.13], [3.69, 1.08, 9.23], [10.65, 1.02, 6.03], [4.36, 2.71, 2.06], [1.95, 6.12, 5.04], [7.87, 9.5, 6.01], [9.14, 7.71, 7.64], [9.85, 10.09, 1.59], [10.72, 6.6, 4.07], [10.28, 8.63, 5.57]], "Ti": [[0.33, 8.32, 7.52], [5.48, 4.75, 10.76], [3.71, 1.54, 4.23], [3.86, 10.07, 11.14], [8.94, 4.16, 4.95], [11.09, 3.27, 6.66], [9.7, 4.31, 9.79], [10.72, 8.01, 2.15], [0.22, 4.26, 4.07], [4.23, 7.18, 3.66], [8.17, 8.51, 0.7], [2.77, 0.43, 1.81], [8.49, 0.78, 2.21], [0.97, 9.76, 0.58], [6.13, 2.62, 4.39], [9.95, 10.88, 10.64], [7.68, 6.57, 9.92], [2.96, 5.54, 9.78], [1.95, 8.23, 9.88], [4.65, 7.9, 9.05], [3.55, 8.48, 6.3], [9.91, 3.44, 1.55], [6.48, 7.42, 7.02], [1.87, 6.22, 2.47], [1.1, 1.14, 4.21], [3.29, 10.0, 3.83], [8.62, 5.93, 2.41], [2.14, 1.8, 7.21], [0.15, 6.1, 9.03], [3.31, 2.94, 11.06], [10.2, 8.23, 10.17], [6.3, 5.33, 5.09], [8.4, 1.11, 5.08], [1.7, 3.01, 2.1], [1.72, 0.61, 10.57], [8.47, 7.11, 5.07], [3.66, 4.48, 3.97], [10.94, 5.96, 6.34], [5.88, 10.82, 4.8], [9.53, 10.46, 7.34], [7.05, 11.13, 0.08], [8.31, 5.32, 7.32], [10.28, 10.58, 4.16], [5.39, 4.91, 7.91], [2.95, 10.32, 8.42], [7.67, 9.19, 9.12], [8.81, 2.0, 10.74], [5.68, 0.6, 2.45], [1.06, 3.48, 9.08], [0.98, 10.61, 6.34], [11.09, 1.13, 8.58], [6.56, 2.55, 0.81], [0.77, 4.7, 0.01], [5.84, 4.88, 2.33], [5.49, 9.21, 2.08], [2.33, 4.73, 7.04], [6.09, 1.97, 9.4], [1.21, 8.31, 4.59], [7.91, 9.48, 3.43], [4.87, 1.4, 6.94], [11.3, 0.88, 1.57], [8.71, 2.34, 7.8], [4.01, 7.19, 0.54], [5.61, 9.96, 7.33]]}}, "density": {"method": "The volume that VASP's r²SCAN gave after the learned potential's quench.", "known_error": "Against 31 measured amorphous metals it was 3% high on average, and its root-mean-square error in a change was 9%.", "g_per_cm3": 5.89}, "resistivity": {"method": "Calculated by the Kubo–Greenwood formula, in r²SCAN without spin, by our plane-wave PAW DFT code, at 500 eV on a shifted 3×3×3 mesh. The formula's delta function is broadened to a half-width of 0.1 eV at 1/e of its height. The conductivity is averaged over the axes. The structure is VASP's relaxed one, with no thermal motion, so the temperature enters only by the Fermi function. Spin–orbit coupling, localisation beyond the cell, and a real sample's impurities, voids and surfaces are left out.", "known_error": "It narrowly missed our bar on 93 measured amorphous metals with under 40% of Mn, Fe and Co. It was about 10% low on average, and the root-mean-square error of the logarithm was 26% (32% among films), against 53% for one constant. By a split made afterwards, the 71 that are based on transition metals give 21% against 28%, with 83% of clearly different pairs in the right order, where our bar is 85%. All ten that measure over 300 µΩ cm came out at 0.4 to 0.7 of that. Only one of the 93 held nitrogen, and none was a boride or phosphide of an early transition metal.", "cautions": ["Some of these results are doubtful; see the notes after them."], "at_300_k_microohm_cm": 214.0, "at_other_broadenings_microohm_cm": {"0.05 eV": 219.0, "0.2 eV": 203.0, "0.4 eV": 184.0}, "notes_on_the_results": {"cautions": ["In this cell, the program found no broadening at which the conductivity is level at 300 K.", "The ten checked alloys that were calculated at over 200 µΩ cm came out at 0.5 to 1.4 of their measured values, and mostly too low."]}}, "density_of_states": {"method": "Our sums over the same levels, in r²SCAN without spin, by our plane-wave PAW DFT code, each broadened by exp(−x²/s²) with s = 0.15 eV, and counting both spins.", "known_error": "It wasn't checked against measurements. A measured Sommerfeld coefficient is larger than the bare one, by the electrons' coupling to vibrations and spins.", "at_the_fermi_level_per_ev_and_atom": 1.0}, "run_times": ["r²SCAN ground state and Kubo–Greenwood sums in our DFT code (100 atoms): 328 s on 16 vCPUs (AMD EPYC)."]}